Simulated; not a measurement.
{"formula": "Tb2PtAl6Si4", "space_group": "R-3m", "property": "Bader charges", "method": {"name": "r²SCAN, with Bader's analysis of the density", "program": "our DFT code", "known_error": "In our tests on ten compounds of lanthanides with 4f in the core, our DFT code's charge on the lanthanide was 0.03 to 0.08 e higher than VASP's, and no other element's differed by more."}, "notes": ["Sites are numbered by element in the order of the structure's list, and are given only where an element's atoms differ by 0.05 e or more.", "A Bader charge is not an oxidation state: in a salt it's usually smaller, and in an alloy it also counts how the atoms share the space.", "Our own script averages the atoms' charges, and gives any maximum of the density on a bond between two like atoms of a non-metal or metalloid to those atoms.", "Electrons between the atoms, as in an electride, count as an atom's unless the density has a maximum there.", "The values leave out spin–orbit coupling.", "The remaining notes are on the crystal's structure and ground state.", "Tb is calculated as trivalent, with its 4f electrons held in the core, so their moment and levels are left out. Its PAW file is pslibrary's, regenerated with an added f projector that was set by agreement with VASP.", "The ground state's values with spin–orbit coupling are our DFT code's without it, plus the changes that VASP finds in r²SCAN, since our DFT code can't add it with our PAW files that hold 4f electrons in the core."], "structure": {"cell": {"a": 4.15, "c": 50.931}, "sites": [["Tb", "6c", 0, 0, 0.4336], ["Pt", "3a", 0, 0, 0], ["Al", "6c", 0, 0, 0.0496], ["Al", "6c", 0, 0, 0.1848], ["Al", "6c", 0, 0, 0.3183], ["Si", "6c", 0, 0, 0.1352], ["Si", "6c", 0, 0, 0.2665]], "relaxed_in": "r²SCAN", "starting_structure": "a measured one from the Crystallography Open Database"}, "values": {"mean_charges_e": {"Tb": 1.54, "Pt": -4.42, "Al": 1.9, "Si": -2.51}, "charges_of_unlike_sites_e": {"Al1": 1.86, "Al2": 1.84, "Al3": 1.99, "Si1": -2.56, "Si2": -2.45}, "mean_basin_volumes_Å3": {"Tb": 18.0, "Pt": 39.1, "Al": 7.6, "Si": 33.1}}, "ground_state": {"method": "r²SCAN", "program": "our DFT code", "energy_above_hull_meV_per_atom": 0, "magnetic_order_without_4f_moments": "none"}, "run_times": {"this_property": ["Our DFT code, r²SCAN single point with Bader charges (13 atoms, 361 k-points): 31 s on 4 vCPUs (AMD EPYC)."]}}